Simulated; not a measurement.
{"formula": "Pd8Al17Si4", "space_group": "I4_1/a", "property": "relaxed structure and formation energy", "method": {"name": "r²SCAN", "program": "dft", "known_error": "On alloys and other crystals with few anions or none in our tests, it missed measured formation enthalpies by 0.05 eV per atom and volumes by 1.5% on average. Its competing phases and elements may have used any of our builds. Put on one zero, their energies agreed within 0.13 meV per atom in nine of ten, but about one magnetic run in fifty ended in another state."}, "notes": ["A learned potential took the relaxation's first steps, and DFT finished it. No distortion of lower symmetry was looked for, except any that an order of spins or orbitals brings, so the crystal may be unstable against one.", "The hull is built from a list of measured and predicted phases of these elements, in the same method. Most of those were relaxed by a learned potential and then loosely by DFT, which in a few left the potential's cell as it was.", "In our tests the cohesive energies of 22 transition metals missed by 0.4 eV per atom on average, and a compound carries its elements' errors in proportion.", "The states at the Fermi level are averaged over about 0.1 eV.", "A label such as Pd1 counts that element's sites, in the structure's order.", "The formation energy is relative to fcc Pd (ferromagnetic in r²SCAN, unlike the real metal; the moments lower that metal by about 10 meV per Pd atom), fcc Al and diamond Si.", "Our list of phases has no other structure of this formula, so none was compared."], "values": {"formation_energy_eV_per_atom": -0.449, "energy_above_hull_meV_per_atom": 107, "cohesive_energy_eV_per_atom": 4.33, "band_gap_eV": 0.0, "states_at_fermi_level_per_eV_per_atom": 0.27, "unenhanced_sommerfeld_coefficient_mJ_per_K2_per_mol_of_atoms": 0.63, "density_g_per_cm3": 5.32, "volume_Å3_per_atom": 15.31, "magnetic_order": "none", "dimensions_of_bonding": 3, "is_polar": false, "nearest_neighbours_Å": {"Si–Si": 2.48, "Pd–Al": 2.54}, "neighbours": {"Pd1": "9 Al at 2.54 to 2.73 Å and 1 Si at 2.69 Å", "Pd2": "8 Al (7 at 2.54 to 2.67 and 1 at 3.08 Å) and 2 Si at 2.57 and 2.63 Å", "Al1 and Al5": "4 Pd at 2.60 to 2.70 Å and 8 Al at 2.77 to 3.19 Å", "Al2": "4 Pd at 2.54 to 2.65 Å, 7 Al at 2.77 to 3.22 Å and 1 Si at 2.90 Å", "Al3": "4 Pd (3 at 2.54 to 2.73 and 1 at 3.08 Å), 2 Si at 2.59 and 2.74 Å and 8 Al at 2.86 to 3.19 Å", "Al4": "4 Pd at 2.55 to 2.64 Å, 6 Al at 2.72 to 3.20 Å and 2 Si at 2.72 and 2.83 Å", "Si": "3 Si (1 at 2.48 and 2 at 2.96 Å), 3 Pd (1 at 2.57, 1 at 2.63 and 1 at 2.69 Å) and 5 Al at 2.59 to 2.90 Å"}, "shortest_distances_of_other_pairs_Å": {"Pd–Pd": 3.92}, "lowest_mixture_of_other_formulas": [{"formula": "Pd8Al21", "space_group": "I4_1/a", "share_of_atoms": 0.556, "formation_energy_eV_per_atom": -0.556, "structure_is_from": "the Materials Project"}, {"formula": "Pd2Al3", "space_group": "P-3m1", "share_of_atoms": 0.306, "formation_energy_eV_per_atom": -0.804, "structure_is_from": "the Materials Project"}, {"formula": "Si", "share_of_atoms": 0.138}], "energy_above_that_mixture_meV_per_atom": 107}, "structure": {"origin_choice": 2, "cell": {"a": 12.854, "c": 10.752}, "sites": [["Pd", "16f", 0.0958, 0.1176, 0.9724], ["Pd", "16f", 0.0962, 0.458, 0.6666], ["Al", "4a", 0, 0.25, 0.125], ["Al", "16f", 0.0099, 0.4689, 0.1447], ["Al", "16f", 0.0714, 0.1533, 0.3484], ["Al", "16f", 0.0859, 0.4975, 0.4259], ["Al", "16f", 0.2099, 0.0284, 0.1525], ["Si", "16f", 0.0489, 0.167, 0.7358]], "relaxed_in": "r²SCAN", "before_relaxation": {"source": "a calculated one from the Materials Project", "space_group": "I4_1/a", "origin_choice": 2, "cell": {"a": 12.977, "c": 10.801}, "sites": [["Pd", "16f", 0.0952, 0.1177, 0.9722], ["Pd", "16f", 0.0961, 0.459, 0.667], ["Al", "4a", 0, 0.25, 0.125], ["Al", "16f", 0.0104, 0.4684, 0.1448], ["Al", "16f", 0.073, 0.1532, 0.3483], ["Al", "16f", 0.0863, 0.4983, 0.4253], ["Al", "16f", 0.2101, 0.0289, 0.1523], ["Si", "16f", 0.0493, 0.1653, 0.7368]]}}, "notes_on_the_results": {"notes": ["The relaxed crystal is itself among the listed phases, one from the Materials Project, and the Materials Project or the COD lists a sample in its space group.", "No moments survive from a start with parallel spins."]}, "run_times": {"relaxation_and_ground_state": ["The learned potential PET-MAD, first guess at the structure, which DFT may not use (58 atoms): 14 s on 4 vCPUs (AMD EPYC).", "r²SCAN single point, 4 runs (58 atoms): from 13 s (45 k-points, light settings) to 23 s (96 k-points) on 16 vCPUs (AMD EPYC), summing to 73 s.", "r²SCAN relaxation (58 atoms, 45 k-points, 5 steps): 22 s on 16 vCPUs (AMD EPYC).", "r²SCAN single point with band energies (58 atoms, 45 k-points, bands at 42 k-points): 40 s on 16 vCPUs (AMD EPYC).", "Together these used 37 vCPU-minutes."]}}